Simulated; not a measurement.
{"formula": "Sr4CoO6", "space_group": "R-3c", "property": "surface energy and band edges", "of": {"face": "(0 1 -1 2)", "terminations": ["half a plane of Sr, with O at 0.75 Å beneath it as cut", "half a plane of Sr, with O at 0.75 Å beneath it as cut"]}, "method": {"name": "r²SCAN+U (U = 2.3 eV on Co) on a slab", "program": "dft", "known_error": "Magnets with a gap are untested, and on ten faces of other crystals ionisation energies were on average 0.8 eV too low in r²SCAN and 0.4 eV off in HSE06, and up to 1.7 and 1.1 too low. No slab in those tests had a U."}, "notes": ["The slab was started in the crystal's magnetic order, and no other was tried at the face.", "The band edges are the crystal's own, and leave out the face's states in the gap, which either side may hold.", "The moments are sizes, for each element's outermost atoms, however deep those lie. Each is within a sphere whose radius is about 0.4 of its atom's shortest bond, so a change in that bond at the face changes the value by that alone.", "The cut leaves half of one plane on each side, and a face that ends in a whole plane can have very different values.", "The cut breaks 27.6 Sr–O (2.43 to 2.70 Å) bonds per nm², for the two new faces together.", "The slab's two sides end in the same planes, but their atoms may lie differently, so its energy and stress are their means, and any pair of numbers has one for each.", "The slab is bare and stoichiometric. A learned potential (PET-OMat) chose its cut and starting positions, from which r²SCAN+U relaxed it, with its middle held. A reconstruction may have been missed.", "The remaining notes are on the crystal's structure and ground state.", "In our tests on oxides, the gap in r²SCAN with a U missed measured ones by 0.5 eV on average, and was about as often too wide as too narrow.", "r²SCAN+U can choose the wrong magnetic order, or give one to a crystal that really has none."], "caution": "Some of these results are doubtful; see the notes after them.", "values": {"mean_surface_energy_J_per_m2": 1.18, "ionisation_energy_eV": [2.63, 2.97], "electron_affinity_eV": [1.14, 1.48], "empty_surface_states_below_conduction_bottom_eV": 0.6, "mean_tensile_surface_stress_averaged_over_directions_N_per_m": 1.5, "outer_atoms_move_out_from_slab_middle_A": [{"Sr": -0.31}, {"Sr": 0.23}], "moment_within_spheres_of_topmost_atoms_μB": [{"Co": 1.09}, {"Co": 1.15}], "their_moment_within_spheres_in_the_crystal_μB": [{"Co": 1.18}, {"Co": 1.18}]}, "structure": {"cell": {"a": 9.593, "c": 11.82}, "sites": [["Sr", "6a", 0, 0, 0.25], ["Sr", "18e", 0.3703, 0, 0.25], ["Co", "6b", 0, 0, 0], ["O", "36f", 0.0244, 0.1777, 0.4048]], "relaxed_in": "r²SCAN+U (U = 2.3 eV on Co)", "starting_structure": "a guess, made by putting other elements into another crystal's structure, and relaxing or resizing it with learned potentials", "slab": {"atoms": 110, "thickness_A": 24.1, "surface_cell": {"a": 6.8, "b": 9.59, "gamma": 90.1}}}, "ground_state": {"method": "r²SCAN+U", "program": "dft", "energy_above_hull_meV_per_atom": 20, "magnetic_order": "ferromagnetic", "kind_of_order_is_decided_in_this_method": false}, "notes_on_the_results": {"notes": ["Those differ slightly, which adds to the error of any difference between the runs, and can by itself fail a check.", "Relaxing moves O atoms by up to 1.4 Å, so the values are of a face that has rearranged, and may no longer end as it was cut.", "A calculation of the band edges in HSE06 failed.", "In the slab's middle, the orbitals that have a U started from the crystal's own filling. Near its faces they went on from a thinner slab's, which had started from that too. The free atoms were slightly shaken. Some or all of the outer Co ions ended in another filling than the crystal's. The outer ions' other fillings weren't searched, and one may lie lower.", "Another cut of this face, which the learned potential puts about as low or lower, wasn't calculated to the end or failed a check.", "The remaining notes are on the crystal's structure and ground state.", "The magnetic order is undecided, since the lowest states are too close to rank with confidence.", "The gap depends on the order: in r²SCAN+U and on the same k-points, another state, with opposed spins and no net moment, has a gap that is 0.12 eV wider."]}, "run_times": {"this_property": ["The learned potential PET-OMat, first guess at the structure, which DFT may not use (22 atoms): 10 s on 4 vCPUs (Intel Xeon).", "The learned potential PET-OMat, screening and relaxations of candidate slabs, 5 runs: from 49 s (at most 96 atoms, 1 face) to 7.2 min (at most 96 atoms, 10 faces) on 16 vCPUs (AMD EPYC), summing to 16 min.", "r²SCAN+U relaxation in a fixed cell, 11 runs (spin-polarised): from 53 s (22 atoms, 45 k-points, 5 steps) to 32 min (110 atoms, 12 k-points, cell with vacuum, 17 steps) on 16 vCPUs (Intel Xeon), summing to 83 min.", "r²SCAN+U single point, 18 runs (spin-polarised): from 13 s (22 atoms, 45 k-points) to 24 min (110 atoms, 9 k-points, cell with vacuum) on 16 vCPUs, summing to 82 min.", "r²SCAN+U single point (22 atoms, 36 k-points, spin-polarised): 51 s on 4 vCPUs (Intel Xeon).", "r²SCAN+U single point with band energies, 2 runs (110 atoms, bands at 17 k-points, spin-polarised, cell with vacuum): 12 min (15 k-points) and 15 min (9 k-points) on 16 vCPUs (Intel Xeon).", "r²SCAN+U single point with band energies (22 atoms, 3×3×3 k-mesh, bands at 1 k-point, spin-polarised): 29 s on 4 vCPUs (Intel Xeon).", "HSE06 single point with band energies (22 atoms, 3×3×3 k-mesh, bands at 2 k-points, spin-polarised): 89 s on 16 vCPUs (Intel Xeon).", "HSE06 single point, unfinished, 2 runs (66 atoms, spin-polarised, cell with vacuum): 10 h (6 k-points) and 20 h (4 k-points) on 16 vCPUs (Intel Xeon).", "r²SCAN+U relaxation in a fixed cell, with its SCF unconverged (66 atoms, 6 k-points, spin-polarised, cell with vacuum): 15 min on 16 vCPUs (Intel Xeon).", "r²SCAN+U relaxation in a fixed cell (66 atoms, 6 k-points, spin-polarised, cell with vacuum, 17 steps): 4.1 h on 32 vCPUs (Intel Xeon).", "r²SCAN+U single point, unfinished (110 atoms, 48 k-points, spin-polarised, cell with vacuum): 67 min on 32 vCPUs (Intel Xeon).", "HSE06 single point, with its SCF unconverged (66 atoms, 6 k-points, spin-polarised, cell with vacuum): 17 min on 16 vCPUs (Intel Xeon).", "Together these used 712 vCPU-hours.", "These runs were for 6 cuts of its faces together."]}}